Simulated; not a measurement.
{"formula": "Y2Mg2Fe", "space_group": "I4/mmm", "property": "plasma frequency and Fermi velocity", "method": {"name": "r²SCAN", "program": "The DFT code and BoltzTraP2 26.3.1", "known_error": "In our tests on 28 metals, its plasma frequencies missed the measured ones by 13% in the median and were mostly too high, most of all in the magnets Fe and FeSn, at 1.7 and 2.6 times the measured."}, "notes": ["BoltzTraP2 interpolated the bands from 240 irreducible k-points. The sums over the Fermi surface are at 300 K, without spin–orbit coupling. The plasma frequency is Drude's, unscreened. All electrons are taken to have one mean free path λ, which isn't calculated. Correlations that make electrons heavier are left out.", "These are the figures of the magnetic order that is given, and can change much with that order.", "The remaining notes are on the crystal's structure and ground state.", "r²SCAN puts the magnetic metals Cr, Fe and Co too low in energy beside many of their compounds, so one that has been made can seem unstable, most of all where that element is among its competing phases.", "r²SCAN can give a metal moments that are too large, or that the real one lacks, and can choose the wrong order."], "structure": {"cell": {"a": 3.452, "c": 20.279}, "sites": [["Y", "4e", 0, 0, 0.4148], ["Mg", "4e", 0, 0, 0.2034], ["Fe", "2a", 0, 0, 0]], "relaxed_in": "r²SCAN", "starting_structure": "a guess, made by putting other elements into a known structure and scaling its cell"}, "values": {"plasma_frequency_eV": 3.43, "rms_fermi_velocity_1e5_m_per_s": 3.84, "resistivity_times_mean_free_path_1e-16_ohm_m2": 20.1, "lowest_plasma_frequency_eV": 2.76, "highest_plasma_frequency_eV": 3.73, "resistivity_times_mean_free_path_along_best_axis_1e-16_ohm_m2": 18.9, "resistivity_times_mean_free_path_along_worst_axis_1e-16_ohm_m2": 23.1}, "ground_state": {"method": "r²SCAN", "program": "dft", "energy_above_hull_meV_per_atom": 112, "magnetic_order": "antiferromagnetic"}, "notes_on_the_results": {"notes": ["The plasma frequency is 3.73 eV in the ab plane and 2.76 along c, with a root mean square of 3.43. On their own k-mesh, these sums have 0.74 states per eV and atom at the Fermi level.", "The resistivity times λ is 18.9 × 10⁻¹⁶ Ω m² in the ab plane and 23.1 along c, with a harmonic mean of 20.1."]}, "run_times": {"this_property": ["r²SCAN single point with band energies, 5 runs (10 atoms, 392 k-points, spin-polarised): from 24 s (bands at 56 k-points) to 63 s (bands at 320 k-points) on 16 vCPUs (Intel Xeon), summing to 3.7 min.", "BoltzTraP2, band interpolation and Boltzmann transport, 3 runs (10 atoms, 16 bands): from 8 s (240 irreducible k-points) to 11 s (108 irreducible k-points) on 4 vCPUs (AMD EPYC), summing to 28 s.", "Together these used 61 vCPU-minutes."]}}